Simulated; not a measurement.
{"material": "Fm-3m ScSe(100) on Pnma GeSe(100)", "family": "metals on semiconductors and insulators", "design": {"substrate": "GeSe", "film": "ScSe", "fit": 1}, "method": "One abrupt interface between two stoichiometric slabs in vacuum, at 0 K, with the film strained to the substrate. Indices are on the axes of each space group's standard setting. Each crystal was relaxed beforehand in r²SCAN+rVV10 in VASP. The learned potential PET-MAD ranked its faces and endings, and with D3 chose the arrangement, and but for magnetic metals and some other magnets set the film's thinning and inner displacements and each slab's far face, which DFT holds as they are. r²SCAN+rVV10 in our DFT code (PAW, 480 eV, dipole correction) relaxed up to 6 Å on each side of the interface, and the same atoms of each slab alone, for up to three pairs of endings. The values are those of the pair with the highest work of separation less the cost of its two cuts, which is the potential's less what the bare slabs gain in DFT. Band edges are those of the unstrained bulk crystals in HSE06, plus any spin–orbit shift from r²SCAN in VASP, lined up by the atoms' potentials in each slab's middle, and followed to the interface along any field there.", "check_against_measurements": {"summary": "The barriers were compared with published measurements on 249 pairs, whatever face was measured and with a pair's two barriers related by its measured gap, and were 0.45 eV off for electrons and 0.53 for holes (root mean square), with the largest misses on wide gaps. Their differences between two substrates under one metal beat predicting none, though for electrons only narrowly without the gaps of over 5 eV, but those between two metals on one substrate didn't: they were 0.44 eV off against 0.38, though 70% of those measured at 0.2 eV or more had the right sign. The works were compared with those of 62 pairs, mostly from liquid drops on ceramics or glass and then raised by 28% (the median by which the solid metals' calculated surface energies exceed their liquids' measured surface tensions), and were 0.76 J/m² too high on average, most of all on nitrides, SiC and diamond, and their differences were worse than predicting none (1.04 against 0.54 J/m²). The dipole is unchecked. Where two metals' barriers were calculated to differ by 0.65 eV or more, the measured difference was typically a third of that, so a ranking of metals is the calculation's, and may not hold in real contacts. The 25 electron barriers that were calculated at 0.6 eV or less, with 1.5 eV or more for holes, were 0.5 eV too low on average. About a fifth of the library was added after this comparison: most of its magnets, ordered alloys and semimetals, every crystal of over 24 atoms, and those with Pr, Nd or a noble gas. Eleven electron barriers with those metals, seven of them Cr's, were then 0.77 eV off, or 0.43 without Cr on BN, which was 2.2 eV too low. Three more were stopped unfinished.", "properties": {"electron barrier": {"bar": "missed, with an error in a change of substrate of 0.63 eV, against a bar of 0.40 and 1.31 for predicting no change", "least_change_taken_as_resolved": "0.65 eV"}, "hole barrier": {"bar": "missed, with an error in a change of substrate of 0.80 eV, against a bar of 0.40 and 1.71 for predicting no change", "least_change_taken_as_resolved": "0.8 eV"}}, "failed": {"a barrier's change between two metals on one substrate": "an error of 0.44 eV, against a bar of 0.40 and 0.38 for predicting no change", "work of separation": "an error in a change of 1.04 J/m², against a bar of 0.45 and 0.54 for predicting no change"}}, "known_limit": "Against measurements of liquid metals on crystals with a gap, this method's works of separation did worse than predicting no change. They are those of ideal, clean faces, and can be many times the measured ones, above all on diamond, SiC and nitrides.", "warnings": ["Nothing tests how far the two crystals would react in time, or whether this interface could be grown. Other faces, endings or oxygen contents can give very different values."], "caution": "Some of these results are doubtful; see the notes after them.", "substrate": {"formula": "GeSe", "space_group": "Pnma", "lattice_lengths_A": [10.904, 3.785, 4.571], "face": "(100)", "cells_in_the_ending": 1, "outer_planes_before_relaxing": "GeSe, GeSe at 2.6 Å", "on_the_relaxed_bare_face": "each element's outermost atom lies at a depth of 0.0 Å for Ge and 0.2 Å for Se", "hse06_gap_eV": 1.33, "r2scan_rvv10_gap_without_spin_orbit_coupling_eV": 1.04, "spin_orbit_coupling_included": true, "bare_ionisation_energy_eV": 4.97, "bare_electron_affinity_eV": 3.64}, "film": {"formula": "ScSe", "space_group": "Fm-3m", "lattice_lengths_A": [5.454, 5.454, 5.454], "face": "(100)", "cells_in_the_ending": 1, "outer_planes_before_relaxing": "ScSe, ScSe at 2.7 Å", "on_the_relaxed_bare_face": "each element's outermost atom lies at a depth of 0.0 Å for Se and 0.5 Å for Sc", "note": "The lattice lengths are the unstrained crystal's, and the bare levels the strained film's.", "bare_work_function_eV": 3.1}, "fit": "7 cells of ScSe(100) on 6 of GeSe(100), with [013] along [021], in 103.8 Å² and 190 atoms; the film is strained by +2.6% and −2.8% in the plane and +0.3% along its normal", "values": {"electron_barrier_eV": 0.24, "hole_barrier_eV": 1.09, "work_of_separation_J_per_m2": 0.5, "shortest_distance_across_A": 2.8, "interface_dipole_eV": -0.77}, "standard_errors": {"electron_barrier_eV": 0.2, "hole_barrier_eV": 0.2, "interface_dipole_eV": 0.2}, "definitions": {"electron_barrier_eV": "The substrate's conduction edge less the Fermi level.", "hole_barrier_eV": "The Fermi level less the substrate's valence edge.", "work_of_separation_J_per_m2": "The energy to part the interface into two relaxed slabs, with the film still strained.", "shortest_distance_across_A": "The shortest distance between an atom of the substrate and one of the film.", "interface_dipole_eV": "How far joining raises the film's levels against the substrate's, from where a common vacuum level puts them.", "standard_errors": "Rough allowances for tied endings, a field in a slab, charge in r²SCAN's bands or a semimetal's gap on the k-mesh. They aren't statistical, and leave out the method's own error."}, "search": ["the learned potential PET-MAD, with D3's dispersion, relaxed 32 placings, and has a work of separation of 0.64 J/m² for this one", "GeSe ends, before relaxing and in one cell of its face, in GeSe, GeSe at 2.6 Å", "ScSe ends, before relaxing and in one cell of its face, in ScSe, ScSe at 2.7 Å"], "other_endings": [], "bonding": "shortest distance across 2.80 Å (Sc–Se, the film's atom first); contacts within 1.17 times their covalent radii and 0.7 Å of both atoms' shortest: Sc–Se 2.9 per nm² at 2.80–2.91 Å, Sc–Ge 2.9 per nm² at 2.89–3.00 Å", "structure": {"cell_A": [[7.571, 4.571, 0.0], [-7.571, 9.142, 0.0], [0.0, 0.0, 51.84]], "symbols": "Ge Se Se Ge Ge Se Se Ge Ge Se Se Ge Ge Se Se Ge Ge Se Se Ge Ge Se Se Ge Ge Se Se Ge Ge Se Se Ge Ge Se Se Ge Ge Se Se Ge Ge Se Se Ge Ge Se Se Ge Ge Se Se Ge Ge Se Se Ge Ge Se Se Ge Ge Se Se Ge Ge Se Se Ge Ge Se Se Ge Ge Se Se Ge Ge Se Se Ge Ge Se Se Ge Ge Se Se Ge Ge Se Se Ge Ge Se Se Ge Ge Se Se Ge Ge Se Se Ge Ge Se Se Ge Ge Se Se Ge Ge Se Se Ge Ge Se Se Ge Sc Se Sc Se Sc Se Sc Se Sc Se Sc Se Sc Se Sc Se Sc Se Sc Se Sc Se Sc Se Sc Se Sc Se Sc Se Sc Se Sc Se Sc Se Sc Se Sc Se Sc Se Sc Se Sc Se Sc Se Sc Se Sc Se Sc Se Sc Se Sc Se Sc Se Sc Se Sc Se Sc Se Sc Se Sc Se", "substrate_atoms": 120, "positions_from_the_learned_potential_A": [[-0.95, 7.39, 6.56], [-2.84, 9.11, 6.78], [-0.95, 6.83, 9.04], [-2.84, 5.12, 9.25], [-0.95, 8.61, 12.08], [-2.84, 6.91, 12.35], [-0.95, 4.62, 14.58], [-2.84, 6.33, 14.84], [-0.95, 7.39, 17.53], [-2.84, 9.09, 17.8], [-0.95, 6.81, 20.03], [-2.84, 5.1, 20.3], [-0.95, 8.61, 22.98], [-2.84, 6.91, 23.25], [-0.95, 4.62, 25.48], [-2.84, 6.33, 25.75], [-0.99, 7.44, 28.35], [-2.89, 9.15, 28.71], [-1.01, 6.89, 30.9], [-2.78, 4.98, 30.99], [-0.95, 11.96, 6.56], [4.73, 4.54, 6.78], [-0.95, 11.4, 9.04], [-2.84, 9.69, 9.25], [6.62, 4.04, 12.08], [-2.84, 11.48, 12.35], [-0.95, 9.19, 14.58], [-2.84, 10.9, 14.84], [-0.95, 11.96, 17.53], [4.73, 4.52, 17.8], [-0.95, 11.38, 20.03], [-2.84, 9.67, 20.3], [6.62, 4.04, 22.98], [-2.84, 11.48, 23.25], [-0.95, 9.19, 25.48], [-2.84, 10.9, 25.75], [-0.95, 11.9, 28.75], [4.73, 4.46, 28.88], [-0.93, 11.05, 31.4], [-2.88, 9.35, 31.22], [2.83, 2.82, 6.56], [0.94, 4.54, 6.78], [2.84, 2.26, 9.04], [-6.63, 9.69, 9.25], [2.84, 4.04, 12.08], [0.95, 2.34, 12.35], [-4.73, 9.19, 14.58], [0.95, 1.75, 14.84], [2.84, 2.82, 17.53], [0.95, 4.52, 17.8], [2.84, 2.23, 20.03], [-6.62, 9.67, 20.3], [2.84, 4.04, 22.98], [0.95, 2.34, 23.25], [-4.73, 9.19, 25.48], [0.95, 1.75, 25.75], [2.78, 2.82, 28.6], [0.93, 4.52, 28.92], [2.81, 2.14, 31.15], [0.84, 0.53, 31.52], [2.83, 7.39, 6.56], [0.94, 9.11, 6.78], [2.84, 6.83, 9.04], [0.94, 5.12, 9.25], [2.84, 8.61, 12.08], [0.95, 6.91, 12.35], [2.84, 4.62, 14.58], [0.95, 6.33, 14.84], [2.84, 7.39, 17.53], [0.95, 9.09, 17.8], [2.84, 6.81, 20.03], [0.95, 5.1, 20.3], [2.84, 8.61, 22.98], [0.95, 6.91, 23.25], [2.84, 4.62, 25.48], [0.95, 6.33, 25.75], [2.78, 7.39, 28.34], [0.93, 9.11, 28.72], [2.85, 6.9, 30.91], [0.91, 5.31, 31.31], [-4.74, 7.39, 6.56], [-6.63, 9.11, 6.78], [-4.73, 6.83, 9.04], [0.94, 9.69, 9.25], [-4.73, 8.61, 12.08], [0.95, 11.48, 12.35], [2.84, 9.19, 14.58], [0.95, 10.9, 14.84], [-4.73, 7.39, 17.53], [-6.62, 9.09, 17.8], [-4.73, 6.81, 20.03], [0.95, 9.67, 20.3], [-4.73, 8.61, 22.98], [0.95, 11.48, 23.25], [2.84, 9.19, 25.48], [0.95, 10.9, 25.75], [-4.83, 7.44, 28.49], [-6.74, 9.12, 29.07], [-4.69, 6.72, 30.94], [1.09, 9.48, 31.23], [-0.95, 2.82, 6.56], [-2.84, 4.54, 6.78], [-0.95, 2.26, 9.04], [4.73, 5.12, 9.25], [-0.95, 4.04, 12.08], [4.73, 6.91, 12.35], [6.62, 4.62, 14.58], [4.73, 6.33, 14.84], [-0.95, 2.82, 17.53], [-2.84, 4.52, 17.8], [-0.95, 2.23, 20.03], [4.73, 5.1, 20.3], [-0.95, 4.04, 22.98], [4.73, 6.91, 23.25], [6.62, 4.62, 25.48], [4.73, 6.33, 25.75], [-1.01, 3.1, 27.78], [-2.93, 4.6, 28.52], [-1.16, 2.09, 31.47], [4.54, 5.06, 31.28], [-0.75, 10.64, 44.91], [-3.45, 9.99, 45.28], [-3.45, 9.99, 42.49], [-0.74, 10.64, 42.34], [-0.74, 10.65, 39.69], [-3.44, 10.0, 39.69], [-3.45, 9.98, 37.0], [-0.75, 10.64, 36.99], [-0.74, 10.66, 34.32], [-3.48, 10.04, 34.29], [3.58, 3.46, 44.91], [0.88, 2.81, 45.28], [0.88, 2.8, 42.49], [3.58, 3.46, 42.34], [3.59, 3.47, 39.69], [0.88, 2.81, 39.69], [0.87, 2.8, 36.99], [3.58, 3.45, 36.95], [3.6, 3.46, 33.45], [0.98, 2.8, 34.28], [0.33, 5.42, 44.91], [-2.37, 4.77, 45.28], [-2.37, 4.76, 42.49], [0.34, 5.42, 42.34], [0.34, 5.43, 39.69], [-2.36, 4.77, 39.69], [-2.36, 4.77, 36.93], [0.33, 5.41, 36.99], [0.34, 5.39, 34.35], [-2.39, 4.78, 34.17], [-2.91, 7.38, 44.91], [1.96, 11.3, 45.28], [1.96, 11.29, 42.49], [-2.91, 7.38, 42.34], [-2.9, 7.39, 39.69], [1.97, 11.3, 39.69], [1.94, 11.28, 36.95], [-2.92, 7.37, 37.0], [-2.94, 7.41, 34.39], [1.95, 11.27, 34.23], [-6.16, 9.34, 44.91], [6.28, 4.11, 45.28], [6.29, 4.11, 42.49], [-6.15, 9.34, 42.34], [-6.15, 9.34, 39.69], [6.29, 4.12, 39.69], [6.3, 4.12, 36.99], [-6.15, 9.33, 37.02], [-6.21, 9.28, 34.4], [6.23, 4.11, 34.29], [5.74, 6.73, 44.91], [3.04, 6.07, 45.28], [3.04, 6.07, 42.49], [5.74, 6.72, 42.34], [5.75, 6.73, 39.69], [3.05, 6.08, 39.69], [3.03, 6.06, 36.98], [5.74, 6.73, 36.97], [-1.69, 2.19, 34.25], [3.07, 6.02, 34.26], [2.5, 8.68, 44.91], [-0.21, 8.03, 45.28], [-0.2, 8.03, 42.49], [2.5, 8.68, 42.34], [2.51, 8.69, 39.69], [-0.2, 8.04, 39.69], [-0.21, 8.03, 36.93], [2.5, 8.67, 36.97], [2.41, 8.63, 34.33], [-0.26, 8.01, 34.2]], "relaxed_positions_A": [[-0.95, 7.39, 6.56], [-2.84, 9.11, 6.78], [-0.95, 6.83, 9.04], [-2.84, 5.12, 9.25], [-0.95, 8.61, 12.08], [-2.84, 6.91, 12.35], [-0.95, 4.62, 14.58], [-2.84, 6.33, 14.84], [-0.95, 7.39, 17.53], [-2.84, 9.09, 17.8], [-0.95, 6.81, 20.03], [-2.84, 5.1, 20.3], [-0.95, 8.61, 22.98], [-2.84, 6.91, 23.25], [-0.95, 4.62, 25.48], [-2.84, 6.33, 25.75], [-0.93, 7.45, 28.27], [-2.82, 9.18, 28.67], [-0.99, 6.87, 30.79], [-2.78, 5.0, 30.96], [-0.95, 11.96, 6.56], [4.73, 4.54, 6.78], [-0.95, 11.4, 9.04], [-2.84, 9.69, 9.25], [6.62, 4.04, 12.08], [-2.84, 11.48, 12.35], [-0.95, 9.19, 14.58], [-2.84, 10.9, 14.84], [-0.95, 11.96, 17.53], [4.73, 4.52, 17.8], [-0.95, 11.38, 20.03], [-2.84, 9.67, 20.3], [6.62, 4.04, 22.98], [-2.84, 11.48, 23.25], [-0.95, 9.19, 25.48], [-2.84, 10.9, 25.75], [-0.89, 11.93, 28.5], [4.75, 4.41, 28.79], [-0.85, 10.99, 31.41], [-2.8, 9.34, 31.19], [2.83, 2.82, 6.56], [0.94, 4.54, 6.78], [2.84, 2.26, 9.04], [-6.63, 9.69, 9.25], [2.84, 4.04, 12.08], [0.95, 2.34, 12.35], [-4.73, 9.19, 14.58], [0.95, 1.75, 14.84], [2.84, 2.82, 17.53], [0.95, 4.52, 17.8], [2.84, 2.23, 20.03], [-6.62, 9.67, 20.3], [2.84, 4.04, 22.98], [0.95, 2.34, 23.25], [-4.73, 9.19, 25.48], [0.95, 1.75, 25.75], [2.82, 2.75, 28.55], [0.9, 4.39, 28.87], [2.86, 2.14, 31.12], [0.9, 0.51, 31.49], [2.83, 7.39, 6.56], [0.94, 9.11, 6.78], [2.84, 6.83, 9.04], [0.94, 5.12, 9.25], [2.84, 8.61, 12.08], [0.95, 6.91, 12.35], [2.84, 4.62, 14.58], [0.95, 6.33, 14.84], [2.84, 7.39, 17.53], [0.95, 9.09, 17.8], [2.84, 6.81, 20.03], [0.95, 5.1, 20.3], [2.84, 8.61, 22.98], [0.95, 6.91, 23.25], [2.84, 4.62, 25.48], [0.95, 6.33, 25.75], [2.84, 7.36, 28.28], [0.99, 9.1, 28.7], [2.86, 6.79, 30.82], [0.89, 5.3, 31.33], [-4.74, 7.39, 6.56], [-6.63, 9.11, 6.78], [-4.73, 6.83, 9.04], [0.94, 9.69, 9.25], [-4.73, 8.61, 12.08], [0.95, 11.48, 12.35], [2.84, 9.19, 14.58], [0.95, 10.9, 14.84], [-4.73, 7.39, 17.53], [-6.62, 9.09, 17.8], [-4.73, 6.81, 20.03], [0.95, 9.67, 20.3], [-4.73, 8.61, 22.98], [0.95, 11.48, 23.25], [2.84, 9.19, 25.48], [0.95, 10.9, 25.75], [-4.76, 7.48, 28.39], [-6.7, 9.11, 28.98], [-4.65, 6.74, 30.84], [1.17, 9.48, 31.23], [-0.95, 2.82, 6.56], [-2.84, 4.54, 6.78], [-0.95, 2.26, 9.04], [4.73, 5.12, 9.25], [-0.95, 4.04, 12.08], [4.73, 6.91, 12.35], [6.62, 4.62, 14.58], [4.73, 6.33, 14.84], [-0.95, 2.82, 17.53], [-2.84, 4.52, 17.8], [-0.95, 2.23, 20.03], [4.73, 5.1, 20.3], [-0.95, 4.04, 22.98], [4.73, 6.91, 23.25], [6.62, 4.62, 25.48], [4.73, 6.33, 25.75], [-0.93, 2.74, 28.32], [-2.8, 4.47, 28.5], [-1.12, 2.07, 31.39], [4.58, 5.01, 31.21], [-0.77, 10.66, 44.9], [-3.47, 10.0, 45.26], [-3.47, 10.0, 42.48], [-0.76, 10.65, 42.33], [-0.76, 10.66, 39.68], [-3.46, 10.01, 39.68], [-3.5, 9.99, 36.94], [-0.77, 10.65, 36.96], [-0.79, 10.68, 34.24], [-3.5, 10.05, 34.24], [3.56, 3.47, 44.9], [0.86, 2.82, 45.26], [0.86, 2.82, 42.48], [3.56, 3.47, 42.33], [3.57, 3.48, 39.68], [0.86, 2.83, 39.68], [0.86, 2.81, 36.9], [3.58, 3.48, 36.91], [3.62, 3.48, 33.47], [0.95, 2.8, 34.21], [0.31, 5.43, 44.9], [-2.39, 4.78, 45.26], [-2.39, 4.78, 42.48], [0.32, 5.43, 42.33], [0.32, 5.44, 39.68], [-2.38, 4.79, 39.68], [-2.39, 4.79, 36.86], [0.32, 5.43, 36.97], [0.39, 5.39, 34.29], [-2.38, 4.8, 34.11], [-2.93, 7.39, 44.9], [1.94, 11.31, 45.26], [1.94, 11.31, 42.48], [-2.93, 7.39, 42.33], [-2.92, 7.4, 39.68], [1.95, 11.32, 39.68], [1.96, 11.3, 36.87], [-2.92, 7.4, 36.99], [-2.95, 7.42, 34.36], [1.94, 11.3, 34.15], [-6.18, 9.35, 44.9], [6.26, 4.13, 45.26], [6.27, 4.12, 42.48], [-6.17, 9.35, 42.33], [-6.17, 9.36, 39.68], [6.27, 4.13, 39.68], [6.3, 4.15, 36.92], [-6.17, 9.34, 37.01], [-6.2, 9.3, 34.37], [6.24, 4.13, 34.21], [5.72, 6.74, 44.9], [3.02, 6.09, 45.26], [3.02, 6.08, 42.48], [5.73, 6.74, 42.33], [5.73, 6.75, 39.68], [3.03, 6.09, 39.68], [3.04, 6.09, 36.9], [5.74, 6.75, 36.95], [-1.77, 2.19, 34.23], [3.07, 6.06, 34.19], [2.48, 8.7, 44.9], [-0.23, 8.04, 45.26], [-0.22, 8.04, 42.48], [2.48, 8.7, 42.33], [2.49, 8.71, 39.68], [-0.22, 8.05, 39.68], [-0.21, 8.04, 36.87], [2.49, 8.69, 36.96], [2.4, 8.68, 34.3], [-0.26, 8.02, 34.15]], "largest_force_eV_per_A": 0.058}, "notes_on_the_results": {"warnings": ["The Fermi level has reached r²SCAN's own conduction band, whose carriers hold it back, so the barriers are less sure. The edges are read just behind the relaxed atoms.", "The calculated cell of GeSe differs in shape from its measured one by over 5%, so the fit and the strains may not be the real crystal's."]}, "run_times": ["structure search with the learned potential PET-MAD and D3 (190 atoms): 280 s on 16 vCPUs (AMD EPYC).", "r²SCAN+rVV10 potentials and edges of a bulk crystal in our DFT code (8 atoms): 7 s on 16 vCPUs (AMD EPYC).", "HSE06 band edges of a bulk crystal in our DFT code (8 atoms): 10 s on 16 vCPUs (AMD EPYC).", "r²SCAN+rVV10 relaxation of a slab in our DFT code, 3 runs (70 to 190 atoms): 148 to 2,012 s each on 16 vCPUs (Intel Xeon).", "r²SCAN+rVV10 single point of a slab in our DFT code (190 atoms): 313 s on 60 vCPUs (AMD EPYC).", "r²SCAN+rVV10 single point of a slab in our DFT code, 2 runs (70 to 120 atoms): 250 to 309 s each on 16 vCPUs (Intel Xeon)."]}